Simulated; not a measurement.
{"material": "amorphous SiO₂/largely crystalline HfO₂ with an oxide layer of 50% Ga and 50% Ta", "family": "dipole layers between amorphous silica and largely crystalline hafnia", "design": {"dopant": "Ta", "codopant": "Ga", "share": 50}, "added_cations_1e14_per_cm2": {"Ga": 3.63, "Ta": 3.63}, "method": "Learned potentials made this structure. NEP89 quenched the two films, and PET-MAD relaxed them, and then, with every mass set to 25 u, melted the middle of the stack at 5000 K, held it at 3200 K for 4.5 ps, cooled it to 1400 K in 9 ps and then to 100 K, and relaxed it. r²SCAN at 500 eV (PAW, Γ point, dipole correction) then relaxed it for up to 12 steps, towards 0.12 eV/Å. Atoms tagged 0 stayed where the potentials put them, and those tagged 2 moved as one body. The undoped stacks' and crystalline oxides' values were calculated beforehand in the DFT code, with the same PAW files. A threshold shift is the vacuum step of a blank, which is the same stack with a layer of HfO₂, less this stack's.", "check_against_measurements": "This method missed its check: for six elements, differences between mean shifts were 0.32 V off, where 0.25 was allowed and predicting no change gives 0.44. That supports a large change's direction, and not its size. The other quantities are unchecked. No measured shift was compared for Ga.", "limits": "There is no silicon channel, gate metal or fixed charge, and the layer was put at the interface by hand. The potentials have no explicit long-range electrostatics. PET-MAD's energies favour large dipoles more than r²SCAN's do, so it probably exaggerates differences between layers. The slab's free faces can set its gap. The melt's height is fixed by an assumed volume for each oxide, which the added thickness mostly repeats.", "note": "This is one small glass. Its step scatters from glass to glass by 0.6 to 1.2 V, depending on the layer, so only the mean of many is a prediction. A state's shares are as the DFT code divides it among the atoms, and another division would give other shares.", "zero_of_the_shifts": "The blank only adds HfO₂ to HfO₂, which should shift nothing, yet its vacuum step lies 0.26 ± 0.05 V from that of the stack with no layer, for an unknown cause. So the zero of these shifts is unsure by about that much, and those from the blank were mostly more negative than the measured ones.", "threshold_shift_of_all_cells_V": {"mean": 0.022, "standard_error": 0.058, "cells": 127, "mean_from_the_stack_with_no_layer": 0.29}, "r2SCAN": {"vacuum_step_hafnia_less_silica_eV": -1.388, "slab_gap_eV": 3.844, "highest_filled_state_shares": {"O": 0.95, "Si": 0.0, "Hf": 0.05, "Ga": 0.0, "Ta": 0.0}, "lowest_empty_state_shares": {"O": 0.33, "Si": 0.0, "Hf": 0.07, "Ga": 0.03, "Ta": 0.56}, "threshold_shift_V": -0.001, "largest_force_left_eV_per_angstrom": 0.041, "dopants": {"Ga": {"effective_coordination_number": 3.89, "oxygen_bond_angstrom": 1.844, "share_of_its_oxygens_on_Si": 0.31, "share_of_its_oxygens_on_Hf": 0.56}, "Ta": {"effective_coordination_number": 4.78, "oxygen_bond_angstrom": 1.936, "share_of_its_oxygens_on_Si": 0.06, "share_of_its_oxygens_on_Hf": 0.71}}, "Si_O_Si_bridges": 45, "oxygens_on_one_Si": 6, "O_O_bonds": 0}, "structure_from_the_learned_potentials": {"cell_angstrom": [10.5, 10.5, 29.0], "elements": "O O O Si O O Si Si O O O O O O Si O O Si Si O O O Si O O Si Si Si Si O O O Si Si O O O O O O O O O Si O Si O O O O O O Si Si Si O Si O Si O Si O O Si O Si Si O O O O O O O Hf O O O Hf O O O Hf O O O O Hf Hf Hf O Hf Hf Hf O Hf Hf O Hf O Hf Hf O O O Hf Hf O O O O O Hf O O O Hf O O O Hf Hf O Hf O Hf Hf O O O O O O O O O Hf O O O O O O O Ga O O O O O Ta Ta O O Ta Ga Ga Ta O O O O Ga O O O O O", "tags": "001010111011001110000110000011110101011110001100110011000111111100001100212122211211121222112121112111212212211112122212222121111112221122221212111111111111111111111111", "positions_angstrom": [[1.993, 1.491, 8.816], [4.124, 2.274, 7.419], [0.907, 0.105, 11.054], [9.264, 4.665, 5.894], [8.917, 10.032, 10.617], [5.684, 2.677, 5.387], [6.192, 9.883, 8.884], [3.678, 3.67, 11.12], [3.623, 3.144, 14.238], [8.797, 4.752, 7.449], [7.898, 9.253, 14.74], [1.014, 5.808, 9.669], [2.145, 7.383, 7.879], [10.11, 0.345, 8.571], [6.483, 4.8, 10.863], [7.744, 7.902, 12.344], [3.607, 3.623, 9.521], [0.971, 0.713, 7.808], [4.201, 2.12, 5.813], [4.209, 0.537, 5.451], [8.827, 8.846, 5.904], [5.017, 0.37, 13.31], [10.381, 9.93, 9.935], [0.707, 1.694, 6.525], [6.186, 9.282, 5.884], [2.077, 8.446, 6.646], [9.853, 7.606, 6.214], [4.667, 9.713, 6.272], [5.754, 10.422, 11.896], [1.377, 8.716, 12.967], [7.885, 4.371, 11.585], [6.702, 4.589, 9.252], [0.854, 7.152, 8.843], [9.116, 3.419, 11.079], [7.365, 2.613, 7.518], [5.235, 3.967, 11.47], [4.688, 10.034, 7.86], [1.767, 6.654, 14.504], [0.592, 6.398, 12.152], [0.548, 8.459, 9.801], [1.725, 0.618, 13.646], [10.065, 7.369, 7.84], [2.804, 2.816, 5.24], [7.881, 3.848, 8.436], [5.775, 0.316, 10.238], [8.744, 0.443, 11.953], [1.689, 9.894, 7.251], [1.978, 3.761, 7.517], [0.095, 4.007, 11.293], [6.108, 6.342, 11.092], [3.549, 8.567, 5.971], [7.71, 10.076, 7.907], [0.861, 10.19, 12.626], [1.112, 5.249, 11.191], [2.926, 2.761, 8.386], [8.186, 3.61, 5.221], [1.425, 3.113, 6.132], [6.611, 8.469, 9.664], [8.192, 7.864, 13.937], [0.723, 3.142, 13.844], [6.529, 7.875, 11.217], [3.074, 4.913, 16.505], [7.234, 0.318, 12.399], [0.748, 7.307, 13.461], [9.304, 6.249, 5.478], [7.235, 2.443, 5.896], [7.643, 9.903, 6.297], [7.726, 0.898, 5.605], [8.896, 3.185, 9.504], [2.629, 4.841, 11.592], [0.268, 4.088, 5.561], [0.856, 7.983, 5.662], [8.106, 4.908, 23.726], [6.408, 5.113, 19.697], [1.562, 3.156, 23.35], [8.142, 4.689, 17.208], [8.104, 1.409, 23.722], [0.09, 10.157, 21.965], [9.477, 8.406, 22.251], [6.333, 10.38, 18.7], [3.437, 9.983, 15.346], [0.088, 3.158, 21.963], [5.254, 8.514, 18.36], [9.785, 10.334, 13.035], [0.755, 3.233, 18.437], [2.813, 10.164, 21.767], [3.94, 8.469, 20.128], [1.563, 10.157, 23.352], [1.563, 6.655, 23.346], [6.813, 6.656, 23.354], [1.97, 2.099, 16.175], [2.396, 3.296, 19.736], [4.229, 8.408, 22.249], [2.544, 10.176, 19.686], [2.857, 8.408, 23.718], [7.998, 9.936, 19.694], [7.747, 6.518, 19.627], [9.299, 8.418, 19.989], [6.809, 3.156, 23.351], [9.175, 2.397, 17.223], [10.384, 1.416, 18.546], [10.323, 5.033, 18.349], [0.414, 1.407, 23.778], [5.688, 9.112, 16.372], [2.857, 4.906, 23.717], [9.476, 1.407, 22.251], [1.573, 10.475, 15.809], [5.666, 8.41, 23.779], [5.339, 3.155, 21.961], [1.362, 5.107, 19.803], [9.173, 1.115, 20.043], [4.005, 1.373, 20.154], [5.028, 1.347, 18.461], [2.815, 6.658, 21.763], [6.695, 8.258, 19.809], [5.341, 6.658, 21.964], [4.224, 1.406, 22.251], [0.416, 4.909, 23.776], [3.837, 4.941, 20.044], [8.064, 10.157, 21.768], [6.812, 10.157, 23.351], [9.475, 4.907, 22.251], [8.107, 8.407, 23.724], [5.069, 5.071, 18.31], [0.416, 8.404, 23.777], [2.58, 6.741, 19.66], [0.028, 8.464, 18.007], [5.403, 8.831, 11.891], [8.483, 3.257, 14.893], [9.019, 10.02, 17.758], [1.154, 6.607, 17.776], [8.063, 6.657, 21.768], [0.091, 6.656, 21.957], [5.664, 4.906, 23.776], [0.202, 4.631, 16.22], [1.467, 1.421, 19.95], [4.228, 4.906, 22.247], [5.663, 1.406, 23.777], [2.81, 3.152, 21.764], [2.855, 1.408, 23.726], [1.154, 10.435, 17.933], [8.061, 3.16, 21.767], [1.419, 8.449, 19.544], [5.343, 10.158, 21.958], [1.612, 5.902, 16.075], [10.185, 0.894, 15.502], [9.068, 6.94, 17.813], [4.693, 1.495, 16.372], [3.124, 2.277, 11.68], [7.081, 1.112, 15.824], [7.315, 3.02, 16.631], [3.58, 3.162, 16.057], [9.096, 2.0, 11.816], [5.603, 4.013, 16.423], [10.214, 2.933, 15.373], [8.572, 10.481, 15.901], [2.274, 2.352, 13.243], [5.217, 10.488, 15.236], [3.834, 3.145, 18.231], [6.657, 2.517, 18.313], [0.604, 8.786, 16.129], [3.836, 10.125, 18.157], [7.745, 6.366, 16.511], [3.974, 6.815, 18.204], [9.241, 5.153, 19.991], [7.457, 6.681, 14.787], [6.392, 6.741, 17.72], [9.764, 7.51, 14.032]]}, "structure_after_r2SCAN": {"cell_angstrom": [10.5, 10.5, 29.0], "elements": "O O O Si O O Si Si O O O O O O Si O O Si Si O O O Si O O Si Si Si Si O O O Si Si O O O O O O O O O Si O Si O O O O O O Si Si Si O Si O Si O Si O O Si O Si Si O O O O O O O Hf O O O Hf O O O Hf O O O O Hf Hf Hf O Hf Hf Hf O Hf Hf O Hf O Hf Hf O O O Hf Hf O O O O O Hf O O O Hf O O O Hf Hf O Hf O Hf Hf O O O O O O O O O Hf O O O O O O O Ga O O O O O Ta Ta O O Ta Ga Ga Ta O O O O Ga O O O O O", "tags": "001010111011001110000110000011110101011110001100110011000111111100001100212122211211121222112121112111212212211112122212222121111112221122221212111111111111111111111111", "positions_angstrom": [[1.993, 1.491, 8.816], [4.124, 2.274, 7.419], [0.826, 0.134, 11.04], [9.264, 4.665, 5.894], [8.85, 10.037, 10.574], [5.684, 2.677, 5.387], [6.176, 9.891, 8.856], [3.62, 3.698, 11.128], [3.287, 3.363, 14.17], [8.797, 4.752, 7.449], [7.78, 9.281, 14.715], [0.988, 5.795, 9.644], [2.145, 7.383, 7.879], [10.11, 0.345, 8.571], [6.44, 4.8, 10.858], [7.684, 7.968, 12.277], [3.586, 3.63, 9.528], [0.971, 0.713, 7.808], [4.201, 2.12, 5.813], [4.209, 0.537, 5.451], [8.827, 8.846, 5.904], [4.862, 0.437, 13.194], [10.331, 9.923, 9.923], [0.707, 1.694, 6.525], [6.186, 9.282, 5.884], [2.077, 8.446, 6.646], [9.853, 7.606, 6.214], [4.667, 9.713, 6.272], [5.667, 10.44, 11.84], [1.293, 8.796, 12.983], [7.842, 4.37, 11.583], [6.69, 4.578, 9.251], [0.854, 7.152, 8.843], [9.082, 3.429, 11.082], [7.365, 2.613, 7.518], [5.186, 3.973, 11.473], [4.688, 10.034, 7.86], [1.634, 6.729, 14.488], [0.55, 6.474, 12.097], [0.524, 8.459, 9.802], [1.491, 0.768, 13.617], [10.065, 7.369, 7.84], [2.804, 2.816, 5.24], [7.881, 3.848, 8.436], [5.736, 0.33, 10.194], [8.649, 0.446, 11.909], [1.689, 9.894, 7.251], [1.978, 3.761, 7.517], [0.058, 4.038, 11.305], [6.066, 6.345, 11.073], [3.549, 8.567, 5.971], [7.71, 10.076, 7.907], [0.741, 10.246, 12.608], [1.066, 5.289, 11.18], [2.926, 2.761, 8.386], [8.186, 3.61, 5.221], [1.425, 3.113, 6.132], [6.556, 8.468, 9.623], [8.08, 7.919, 13.88], [0.449, 3.271, 13.808], [6.463, 7.888, 11.174], [2.759, 5.057, 16.533], [7.138, 0.352, 12.364], [0.642, 7.377, 13.42], [9.304, 6.249, 5.478], [7.235, 2.443, 5.896], [7.643, 9.903, 6.297], [7.726, 0.898, 5.605], [8.894, 3.195, 9.506], [2.584, 4.892, 11.581], [0.268, 4.088, 5.561], [0.856, 7.983, 5.662], [7.678, 5.097, 23.628], [6.0, 5.291, 19.574], [1.134, 3.345, 23.252], [7.791, 4.854, 17.143], [7.676, 1.598, 23.624], [-0.338, 10.346, 21.867], [9.049, 8.595, 22.154], [5.943, 10.545, 18.641], [3.157, 10.162, 15.25], [-0.34, 3.347, 21.865], [4.882, 8.688, 18.252], [9.659, 10.305, 12.999], [0.397, 3.392, 18.349], [2.385, 10.352, 21.669], [3.551, 8.672, 20.024], [1.134, 10.346, 23.255], [1.135, 6.844, 23.248], [6.385, 6.845, 23.256], [1.685, 2.258, 16.134], [2.024, 3.464, 19.639], [3.801, 8.597, 22.151], [2.172, 10.356, 19.585], [2.429, 8.598, 23.621], [7.618, 10.112, 19.603], [7.351, 6.675, 19.524], [8.908, 8.603, 19.908], [6.381, 3.345, 23.253], [8.84, 2.59, 17.146], [10.015, 1.58, 18.484], [9.939, 5.174, 18.271], [-0.014, 1.596, 23.681], [5.415, 9.286, 16.27], [2.429, 5.095, 23.619], [9.048, 1.596, 22.153], [1.293, 10.642, 15.78], [5.237, 8.599, 23.681], [4.91, 3.344, 21.863], [0.969, 5.266, 19.726], [8.772, 1.301, 19.951], [3.61, 1.543, 20.053], [4.666, 1.518, 18.371], [2.387, 6.847, 21.665], [6.314, 8.418, 19.686], [4.913, 6.847, 21.866], [3.796, 1.595, 22.153], [-0.012, 5.098, 23.678], [3.437, 5.135, 19.931], [7.636, 10.346, 21.67], [6.384, 10.346, 23.253], [9.046, 5.096, 22.154], [7.679, 8.596, 23.626], [4.661, 5.269, 18.184], [-0.012, 8.593, 23.679], [2.181, 6.91, 19.57], [-0.335, 8.63, 17.934], [5.331, 8.846, 11.844], [8.179, 3.415, 14.817], [8.668, 10.197, 17.678], [0.776, 6.764, 17.723], [7.635, 6.846, 21.67], [-0.337, 6.845, 21.859], [5.236, 5.096, 23.678], [-0.122, 4.806, 16.145], [1.072, 1.598, 19.883], [3.8, 5.095, 22.149], [5.235, 1.595, 23.679], [2.382, 3.341, 21.666], [2.427, 1.597, 23.629], [0.79, 10.605, 17.881], [7.632, 3.349, 21.669], [1.033, 8.624, 19.468], [4.915, 10.347, 21.86], [1.306, 6.049, 16.062], [9.896, 1.064, 15.456], [8.69, 7.122, 17.734], [4.409, 1.675, 16.267], [2.988, 2.335, 11.686], [6.794, 1.249, 15.704], [6.988, 3.177, 16.545], [3.278, 3.328, 15.984], [9.05, 1.998, 11.8], [5.276, 4.18, 16.34], [9.904, 3.097, 15.311], [8.285, 10.623, 15.809], [1.991, 2.503, 13.157], [4.933, 10.651, 15.14], [3.509, 3.298, 18.161], [6.335, 2.638, 18.206], [0.329, 8.951, 16.074], [3.455, 10.317, 18.026], [7.396, 6.529, 16.423], [3.579, 7.028, 18.11], [8.847, 5.331, 19.905], [7.278, 6.744, 14.67], [6.005, 6.908, 17.582], [9.645, 7.527, 13.969]]}, "run_times": ["melt and quench of 2 cells with the learned potential PET-MAD, 64 runs (168 atoms): 1,980 to 5,431 s each on 4 vCPUs (AMD EPYC, Intel Xeon).", "r²SCAN relaxation, 128 runs (168 atoms): 87 to 1,129 s each on 16 vCPUs (AMD EPYC, Intel Xeon).", "HSE06 single point, 4 runs (168 atoms): 411 to 964 s each on 16 vCPUs (AMD EPYC, Intel Xeon)."]}